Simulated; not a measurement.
{"material": "amorphous Sn₅₄In₄₆ oxide", "family": "amorphous oxide semiconductors", "design": {"base": "In", "second": "Sn", "second_percent": 54, "third": null, "third_percent": 0, "fourth": null, "fourth_percent": 0}, "nominal_atomic_percent": {"In": 16.61, "O": 63.9, "Sn": 19.49}, "method": "One cell of this glass, which learned potentials quenched from the melt and DFT then relaxed. One cell's values scatter about the glass's. Springs kept the hot anions from pairing. So fast a quench leaves more disorder than a real glass has, and the composition may really crystallise or unmix. VASP then calculated the cells in r²SCAN+rVV10 at one k-point, without spin. A learned potential proposes how the ions follow a strain or a field, and directions in which it slides are pinned. That can leave one cell's modulus a fifth too high. The moduli are Voigt's averages, an upper bound. Neighbours are counted within 1.32 times the cation's usual distance to its three nearest anions, and their means are over the cations. The mean bond length averages each kind of bond's median. The formation energy is from the elements' crystals and molecules, with no correction. The electrons' responses are plain r²SCAN's. The spectrum is of independent electrons on a finer mesh, with the empty bands raised by HSE06's shift. Tauc's line is fitted where α is 30,000 to 200,000 per cm, and no gap is given where it ends well below the cells' lowest transitions. The index is at 633 nm, from ε∞ in a finite field, with that spectrum's dispersion.", "check_against_measurements": {"summary": "Against measurements on dense films and bulk glasses of oxides and oxynitrides, this method's mean error, and its root-mean-square error in a change, were: density 1% low and 5% (45 cases); Young's modulus 18% low and 21% (29 cases); index 1% high and 3% (34 cases); dielectric constant κ 3% low and 37% (76 cases); Tauc gap 13% low and 23% (31 cases, and 1 with no value). Over amorphous materials of all sorts, they were 1% high and 2% for 50 bond lengths, and 1% high and 13% for 53 coordination numbers. No formation energy or thermal conductivity was compared.", "properties": {"density": {"bar": "met", "least_change_taken_as_resolved": "12%"}, "Young's modulus": {"bar": "missed, with an error in a change of 21% (23% among films), against a bar of 11% and 64% for predicting no change", "least_change_taken_as_resolved": "26%"}, "refractive index": {"bar": "missed, with an error in a change of 4.1% among films, against a bar of 3.5% and 19% for predicting no change", "least_change_taken_as_resolved": "7%"}, "dielectric constant κ": {"bar": "missed, with an error in a change of 37% (45% among films), against a bar of 15% and 90% for predicting no change", "least_change_taken_as_resolved": "57%"}, "mean bond length": {"bar": "missed, with an error in a change of 2.7% among films, against a bar of 2% and 22% for predicting no change", "least_change_taken_as_resolved": "4%"}, "mean coordination number": {"bar": "missed, with an error in a change of 13% (15% among films), against a bar of 10% and 69% for predicting no change", "least_change_taken_as_resolved": "17%"}}}, "atoms_in_the_cell": {"In": 16, "O": 62, "Sn": 19}, "density_g_per_cm3": 6.647, "youngs_modulus_gpa": 114.746, "mean_coordination": 5.6, "mean_bond_length_angstrom": 2.092, "formation_energy_ev_per_atom": -1.777, "bulk_modulus_gpa": 111.914, "shear_modulus_gpa": 43.166, "failures": [], "structure_from_the_learned_potential": {"cubic_cell_side_angstrom": 10.835, "positions_angstrom": {"In": [[9.401, 8.357, 10.348], [5.561, 3.6, 4.341], [2.471, 3.593, 4.796], [7.842, 6.236, 3.681], [8.39, 2.504, 9.947], [1.14, 8.938, 6.74], [9.801, 3.986, 2.001], [6.117, 1.849, 7.032], [5.082, 8.039, 4.253], [8.658, 2.676, 4.87], [1.67, 9.805, 9.792], [4.629, 4.183, 9.262], [5.286, 9.847, 9.101], [10.339, 0.672, 1.037], [0.274, 0.84, 4.067], [4.493, 5.374, 1.79]], "O": [[6.818, 3.083, 8.701], [7.002, 2.319, 3.551], [1.93, 2.828, 6.659], [0.81, 4.622, 1.209], [9.326, 10.352, 4.168], [3.225, 9.037, 3.572], [5.553, 5.186, 0.07], [5.14, 7.811, 2.084], [1.181, 5.342, 4.699], [3.849, 3.544, 2.823], [9.648, 4.133, 6.862], [5.919, 5.488, 8.006], [7.815, 3.481, 1.003], [9.808, 2.069, 2.852], [0.485, 6.771, 7.03], [4.133, 4.728, 5.33], [5.352, 8.149, 7.915], [0.524, 7.315, 2.562], [6.727, 0.195, 8.217], [2.078, 8.265, 8.439], [5.391, 1.996, 0.669], [9.201, 4.618, 4.201], [6.095, 5.297, 3.142], [7.4, 7.503, 0.005], [9.463, 7.253, 4.512], [2.65, 6.034, 10.4], [8.238, 0.794, 0.381], [0.48, 10.323, 2.49], [6.824, 10.621, 2.548], [2.868, 6.375, 2.453], [10.462, 1.993, 5.621], [9.003, 8.938, 1.553], [8.358, 8.862, 8.623], [5.383, 10.009, 4.954], [10.584, 10.127, 10.298], [4.011, 0.352, 2.444], [4.66, 1.842, 5.361], [3.228, 5.386, 7.98], [1.262, 1.66, 8.907], [2.317, 8.691, 0.608], [0.143, 7.029, 10.218], [10.637, 10.367, 7.262], [2.216, 1.626, 3.995], [0.734, 4.29, 8.871], [2.669, 10.676, 6.284], [9.24, 1.706, 8.202], [7.191, 8.304, 3.531], [4.404, 2.407, 8.123], [7.011, 3.616, 6.001], [8.45, 6.316, 6.905], [1.721, 1.591, 0.892], [3.387, 7.407, 5.536], [10.245, 2.621, 0.113], [8.546, 4.901, 9.54], [6.123, 6.883, 5.646], [7.913, 9.25, 6.154], [3.274, 3.457, 10.738], [8.779, 5.861, 1.763], [5.414, 9.677, 0.33], [3.403, 10.758, 9.115], [0.848, 8.664, 4.752], [7.751, 0.953, 5.871]], "Sn": [[7.359, 10.277, 4.507], [3.574, 2.08, 1.44], [3.683, 0.25, 4.527], [7.735, 4.598, 7.684], [8.699, 10.638, 7.52], [7.506, 5.465, 0.286], [1.402, 6.598, 0.946], [3.826, 9.323, 1.638], [6.944, 8.815, 1.517], [7.188, 7.802, 7.257], [2.849, 1.315, 7.685], [4.497, 6.176, 6.711], [10.202, 5.765, 5.701], [1.991, 7.165, 4.076], [1.518, 6.253, 8.722], [10.164, 8.777, 3.263], [1.271, 3.234, 10.513], [0.078, 2.671, 7.506], [7.01, 1.645, 1.7]]}}, "structure_relaxed_by_dft": {"cubic_cell_side_angstrom": 10.83, "positions_angstrom": {"In": [[9.399, 8.347, 10.35], [5.558, 3.607, 4.34], [2.472, 3.599, 4.792], [7.836, 6.235, 3.683], [8.387, 2.486, 9.942], [1.161, 8.936, 6.737], [9.796, 3.983, 2.006], [6.123, 1.849, 7.031], [5.077, 8.039, 4.256], [8.656, 2.671, 4.86], [1.667, 9.851, 9.785], [4.627, 4.193, 9.259], [5.286, 9.824, 9.091], [10.322, 0.652, 1.046], [0.274, 0.832, 4.074], [4.495, 5.402, 1.788]], "O": [[6.822, 3.077, 8.7], [6.99, 2.312, 3.551], [1.931, 2.834, 6.653], [0.814, 4.609, 1.21], [9.313, 10.352, 4.164], [3.217, 9.047, 3.571], [5.554, 5.176, 0.072], [5.126, 7.801, 2.08], [1.179, 5.345, 4.708], [3.852, 3.55, 2.814], [9.655, 4.13, 6.869], [5.928, 5.491, 8.004], [7.816, 3.474, 1.002], [9.804, 2.064, 2.856], [0.493, 6.77, 7.027], [4.133, 4.73, 5.34], [5.346, 8.133, 7.899], [0.513, 7.307, 2.562], [6.726, 0.197, 8.226], [2.068, 8.274, 8.458], [5.391, 2.002, 0.657], [9.202, 4.615, 4.203], [6.099, 5.288, 3.13], [7.389, 7.493, 0.012], [9.454, 7.256, 4.517], [2.668, 6.041, 10.407], [8.224, 0.775, 0.383], [0.486, 10.312, 2.492], [6.808, 10.621, 2.548], [2.862, 6.376, 2.462], [10.457, 1.984, 5.625], [8.996, 8.95, 1.551], [8.349, 8.846, 8.622], [5.375, 10.01, 4.954], [10.569, 10.117, 10.294], [4.01, 0.363, 2.436], [4.656, 1.84, 5.357], [3.224, 5.395, 7.981], [1.268, 1.636, 8.896], [2.304, 8.701, 0.601], [0.136, 7.001, 10.219], [10.63, 10.348, 7.255], [2.209, 1.633, 3.99], [0.74, 4.282, 8.87], [2.665, 10.676, 6.275], [9.245, 1.693, 8.203], [7.183, 8.303, 3.523], [4.408, 2.433, 8.104], [7.012, 3.62, 5.994], [8.456, 6.309, 6.9], [1.733, 1.554, 0.872], [3.378, 7.412, 5.544], [10.238, 2.603, 0.114], [8.547, 4.911, 9.531], [6.129, 6.868, 5.63], [7.893, 9.246, 6.151], [3.268, 3.445, 10.713], [8.778, 5.861, 1.766], [5.411, 9.673, 0.328], [3.421, 10.766, 9.103], [0.845, 8.668, 4.753], [7.75, 0.955, 5.869]], "Sn": [[7.347, 10.282, 4.505], [3.575, 2.088, 1.427], [3.675, 0.253, 4.517], [7.74, 4.589, 7.68], [8.693, 10.626, 7.517], [7.507, 5.454, 0.288], [1.399, 6.588, 0.951], [3.816, 9.322, 1.634], [6.936, 8.817, 1.514], [7.191, 7.786, 7.248], [2.864, 1.327, 7.671], [4.499, 6.186, 6.715], [10.196, 5.767, 5.704], [1.983, 7.165, 4.08], [1.517, 6.256, 8.726], [10.155, 8.775, 3.263], [1.265, 3.216, 10.507], [0.084, 2.661, 7.5], [7.001, 1.641, 1.697]]}}, "run_times": ["melt and quench on the learned potential PET-MAD-S 1.6, 6 runs (97 atoms): 2,220 to 4,503 s each on 16 vCPUs (AMD EPYC, Intel Xeon).", "r²SCAN+rVV10 relaxation in VASP, 6 runs (97 atoms): 365 to 1,951 s each on 16 vCPUs (AMD EPYC, Intel Xeon).", "r²SCAN response to a field in VASP, 4 runs (97 atoms): 1,283 to 1,839 s each on 16 vCPUs (AMD EPYC, Intel Xeon).", "r²SCAN+rVV10 force constants in VASP, 4 runs (97 atoms): 717 to 1,013 s each on 16 vCPUs (AMD EPYC, Intel Xeon).", "r²SCAN+rVV10 elastic constants in VASP, 6 runs (97 atoms): 1,160 to 1,948 s each on 16 vCPUs (AMD EPYC, Intel Xeon).", "HSE06 levels in VASP, 4 runs (97 atoms): 204 to 294 s each on 16 vCPUs (Intel Xeon).", "r²SCAN optical spectrum in VASP, 4 runs (97 atoms): 1,239 to 1,993 s each on 16 vCPUs (AMD EPYC, Intel Xeon)."]}